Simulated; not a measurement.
{"formula": "SrRhPt", "space_group": "Imma", "property": "surface energy and work function", "of": {"face": "(1 0 1)", "termination": "half a plane of Rh, with Sr at 0.55 Å beneath it as cut"}, "method": {"name": "r²SCAN on a slab", "program": "dft", "known_error": "In our r²SCAN tests, work functions were 0.2 eV too low on average and up to 0.7 (37 faces of 16 crystals), and five elements' mean surface energies within 21% of measurement; compounds' are untested."}, "notes": ["The surface stress is rough: in our test on one face of a metal, it went from 0.8 to 1.9 N/m with the mesh and the thickness.", "The cut leaves half of one plane on each side, and a face that ends in a whole plane can have very different values.", "The slab is bare and stoichiometric. A learned potential (PET-OMat) chose its cut and starting positions, from which r²SCAN relaxed it. A reconstruction may have been missed, and no other thickness was tried.", "The values leave out spin–orbit coupling."], "structure": {"cell": {"a": 5.46, "b": 5.47, "c": 7.77}, "sites": [["Sr", "4e", 0, 0.25, 0.6241], ["Rh", "4c", 0.25, 0.25, 0.25], ["Pt", "4a", 0, 0, 0]], "relaxed_in": "r²SCAN", "starting_structure": "a calculated one from the Alexandria database", "slab": {"atoms": 48, "thickness_A": 17.9, "surface_cell": {"a": 5.48, "b": 9.48, "gamma": 89.9}}}, "values": {"surface_energy_J_per_m2": 1.27, "work_function_eV": 2.34, "tensile_surface_stress_averaged_over_directions_N_per_m": 2.4, "outer_atoms_move_out_from_slab_middle_A": {"Rh": -0.22}}, "ground_state": {"method": "r²SCAN", "program": "dft", "energy_above_hull_meV_per_atom": 0, "magnetic_order": "none"}, "notes_on_the_results": {"notes": ["The cut breaks 19.2 Sr–Rh (3.21 Å), 15.4 Sr–Pt (3.20 Å), 11.5 Sr–Sr (3.35 to 3.36 Å), 7.7 Rh–Pt (2.74 Å) and 3.8 Rh–Rh (2.73 Å) bonds per nm², for the two new faces together.", "Another cut of this face gives 1.3 J/m², as the mean of its two sides."]}, "run_times": {"this_property": ["The learned potential PET-OMat, first guess at the structure, which DFT may not use (6 atoms): 9 s on 4 vCPUs (AMD EPYC).", "The learned potential PET-OMat, screening and relaxations of candidate slabs, 3 runs (at most 112 atoms): from 45 s (1 face) to 4.3 min (12 faces) on 16 vCPUs (AMD EPYC), summing to 6.1 min.", "r²SCAN relaxation in a fixed cell, 7 runs (cell with vacuum): from 40 s (36 atoms, 28 k-points, 5 steps) to 1.7 min (48 atoms, 28 k-points, 5 steps) on 16 vCPUs, summing to 7.8 min.", "r²SCAN single point, 12 runs: from 21 s (18 atoms, 100 k-points, cell with vacuum) to 2.0 min (48 atoms, 60 k-points, cell with vacuum) on 16 vCPUs, summing to 9.8 min.", "r²SCAN single point, 2 runs (6 atoms, 1,500 k-points): 55 to 86 s each on 4 vCPUs (Intel Xeon).", "Together these used 6.5 vCPU-hours.", "These runs were for 7 cuts of its faces together."]}}